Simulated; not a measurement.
{"formula": "BiSeBr", "space_group": "Pnma", "property": "lattice thermal conductivity", "of": {"temperature_K": 600}, "method": {"name": "the phonons' Boltzmann equation with three-phonon, four-phonon and isotope scattering, and wave-like tunnelling between branches, on forces from r²SCAN+rVV10", "program": "The DFT code, phono3py 4.13 and FourPhonon 1.3, with our own scripts for the force constants", "known_error": "Our test against measurement left out runs that failed such a check."}, "notes": ["The crystal is taken as perfectly ordered, and any mixing of its elements on one kind of site, as in a solid solution, would usually lower the conductivity, and greatly if their masses differ widely.", "Wavevectors q are in the reciprocal axes of the conventional cell.", "The vibrations are calculated without spin–orbit coupling, which can shift them with such heavy atoms.", "The remaining notes are on the crystal's structure and ground state.", "Without spin–orbit coupling, the gap in r²SCAN+rVV10 of a compound of Pb, Bi or Po can be far wider than the real one, as it is in PbTe and Bi₂Te₃.", "With spin–orbit coupling a gap in r²SCAN+rVV10 is usually too narrow, so it needn't be nearer the real one than the gap without."], "caution": "Some of these results are doubtful; see the notes after them.", "values": {"conductivity_W_per_m_K": null}, "structure": {"cell": {"a": 8.295, "b": 4.114, "c": 10.473}, "sites": [["Bi", "4c", 0.1305, 0.25, 0.1336], ["Se", "4c", 0.3191, 0.25, 0.4513], ["Br", "4c", 0.0204, 0.25, 0.6863]], "relaxed_in": "r²SCAN+rVV10", "starting_structure": "a calculated one from the Materials Project"}, "ground_state": {"method": "r²SCAN+rVV10", "program": "dft", "energy_above_hull_meV_per_atom": 0, "magnetic_order": "none"}, "notes_on_the_results": {"notes": ["The conductivity isn't settled, since much of the heat would pass by tunnelling between modes, which this method overestimates in a crystal of weakly bound layers, chains or molecules.", "The solution itself came to 0.54 W/(m K), as a mean over directions. That and the figures below may be far off, and count as no values. The force constants were fitted to the forces in 118 randomly displaced supercells, with Born charges found by perturbation theory with r²SCAN.", "By direction, the solution came to 0.27 W/(m K) along a, 1.00 along b and 0.36 along c. The lowest isn't settled, since much of it is tunnelling between modes, which this method overestimates across weakly bound layers or chains. The middle principal value, 0.36, may be too high, since 30% of it is tunnelling between modes, which this method overestimates across weakly bound chains or molecules.", "The heat capacity is 1.38 MJ/(m³ K). In displacements as large as classical thermal motion's, the cubic forces are 25% of the harmonic ones. The strongest bonds set that figure, which says little of a loosely held atom. Over all the modes, most of which carry little heat, the phonons' widths are on average 7.7% of their frequencies. Four-phonon collisions make 23% of the scattering of those that carry the heat.", "Half of the heat is carried by phonons below 23 cm⁻¹, and nine tenths below 80, in a spectrum that reaches 194. Half is carried by free paths of over 5.7 nm, in modes that hold 1.8% of the heat capacity. Half is carried by phonons that are faster than 1.3 km/s, and half by those that live longer than 4.4 ps. These medians follow whichever modes still carry the heat, so more scattering can raise them.", "By frequency, in steps of 20 cm⁻¹ from zero, the shares of the heat are 42, 31, 14, 4, 4, 1 and 0%, with 5% above 140. By branch, counted from the lowest at each wavevector, the first 6 carry 21, 21, 23, 6, 4 and 3%, and the other 30 together 23%.", "These are the 8 modes with the largest shares of the heat on this mesh of 735 wavevectors, each with its number of equivalent wavevectors, its frequency, speed and lifetime, and their joint share: branch 3 at q = (0, 1/15, 0), ×2, 16 cm⁻¹, 2.9 km/s, 29 ps, 3.4%; branch 3 at q = (0, 1/15, 1/7), ×4, 18 cm⁻¹, 2.6 km/s, 16 ps, 2.5%; branch 2 at q = (1/7, 1/15, 1/7), ×8, 14 cm⁻¹, 1.5 km/s, 17 ps, 1.7%; branch 3 at q = (1/7, 1/15, 0), ×4, 18 cm⁻¹, 2.4 km/s, 10 ps, 1.5%; branch 3 at q = (0, 0, 1/7), ×2, 8 cm⁻¹, 1.8 km/s, 39 ps, 1.5%; branch 1 at q = (0, 1/15, 1/7), ×4, 9 cm⁻¹, 1.3 km/s, 37 ps, 1.4%; branch 2 at q = (0, 1/15, 0), ×2, 8 cm⁻¹, 1.5 km/s, 42 ps, 1.4%; branch 3 at q = (1/7, 1/15, 1/7), ×8, 21 cm⁻¹, 2.0 km/s, 7.5 ps, 1.3%. The modes nearest Γ also stand for the longer waves that the mesh misses, so their shares, and those of the lowest frequencies, depend on the mesh. The four-phonon rates are sampled at random, so the lifetime and share of a mode that is scattered mostly that way can be far off.", "It would be 25% higher without four-phonon scattering, the same with one isotope of each element, and 1% lower by relaxation times, which treat every collision as resisting the flow. Tunnelling between modes gives 22% of it, or 0.12 W/(m K), which is left out of the shares of the heat above. Our own correction for the longest sound waves, which phono3py's mesh samples poorly, gives 8% of the conductivity. In grains of 100 nm, whose walls scatter every phonon, it is 0.49 W/(m K), or 91% as much. That includes 0.12 W/(m K) of tunnelling, which was calculated again with the walls' scattering added to the modes' widths. Of the heat in those grains, tunnelling aside, half is carried below 26 cm⁻¹ and nine tenths below 87, and the lowest three branches carry 60%. Tunnelling isn't calculated again for the mean values without four-phonon scattering and with one isotope of each element, but is held at 0.12 W/(m K).", "By the fitted force constants, the lowest optical mode at Γ is 23 cm⁻¹, moving the atoms mostly along b, with 76% of its kinetic energy on Bi and 17% on Se; and the lowest mode of the waves that double the cell, at q = (1/2, 0, 1/2), is 15 cm⁻¹, with 62% of its kinetic energy on Bi, 22% on Se and 17% on Br. Under 40 cm⁻¹ the fit can be off by tens of cm⁻¹, and can hide a weak instability. A mode can be low because its atoms are heavy, so these shares needn't show which atom is held most loosely.", "At 600 K its phonons are strongly damped. Heat then also shifts their frequencies, which is left out, and can change the value by a third or more.", "A separate calculation of its harmonic spectrum, by frozen waves, found no imaginary mode at its own wavevectors."]}, "run_times": {"this_property": ["Drawing of randomly displaced supercells: 1 s on 4 vCPUs (AMD EPYC).", "r²SCAN+rVV10 single point, 122 runs: from 9 s (36 atoms, 2×2×2 k-mesh) to 55 s (60 atoms, 18 k-points) on 16 vCPUs, summing to 38 min.", "r²SCAN DFPT permittivity and Born charges with their ground state (12 atoms, 40 k-points, further k-points of its own for the field's response): 27 s on 16 vCPUs (AMD EPYC).", "phono3py and FourPhonon, phonon Boltzmann transport with three-phonon scattering and randomly sampled four-phonon processes, after a fit of force constants to given forces (12 atoms, 735 three-phonon q-points): 3.3 min on 16 vCPUs (AMD EPYC).", "Together these used 11 vCPU-hours."]}}